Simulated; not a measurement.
{"material": "amorphous B₅₆La₃₇Si₇ oxynitride with 30% N", "nominal_atomic_percent": {"B": 23.99, "La": 15.85, "N": 17.15, "O": 40.02, "Si": 3.0}, "how_its_cells_were_made": "The learned potential PET-MAD-S 1.6 cooled 6 melts of about 98 atoms (starting temperature 3700 to 4400 K) at 100 to 120 K/ps, with its pressure corrected to DFT's, to 45% of their starting temperature, and then to 300 K in a few ps. VASP, in r²SCAN+rVV10 without spin, then relaxed each glass's atoms and volume at 0 K. Springs kept the hot anions from pairing. So fast a quench leaves more disorder than a real glass has, and the composition may really crystallise or unmix.", "caution": "Some of these results are doubtful; see the notes after them.", "cell": "Number 2 of 6. One cell's values scatter about the glass's.", "atoms_in_the_cell": {"B": 24, "La": 15, "N": 17, "O": 39, "Si": 3}, "structure": {"method": "A learned potential's quench, last relaxed in r²SCAN+rVV10 by our DFT code.", "cubic_cell_side_angstrom": 11.071, "positions_angstrom": {"B": [[6.0, 10.31, 4.59], [7.01, 1.66, 0.62], [4.14, 6.72, 3.52], [1.94, 10.83, 10.16], [5.27, 1.82, 6.47], [4.63, 6.7, 7.9], [3.57, 4.24, 3.52], [10.05, 2.99, 4.14], [1.22, 8.89, 0.5], [9.58, 5.49, 0.23], [1.38, 8.36, 5.41], [8.14, 9.29, 2.54], [6.89, 2.85, 9.71], [5.81, 10.27, 2.13], [10.22, 1.35, 9.74], [9.37, 0.86, 0.92], [7.96, 10.49, 6.19], [1.24, 3.51, 4.46], [9.82, 10.96, 7.73], [2.02, 7.27, 7.45], [5.09, 8.07, 5.04], [2.47, 3.71, 10.4], [3.67, 5.18, 7.26], [3.33, 7.8, 1.47]], "La": [[11.0, 7.59, 2.96], [5.26, 4.82, 0.97], [10.39, 5.76, 6.33], [4.38, 1.26, 10.41], [10.55, 7.83, 9.61], [4.15, 9.9, 7.6], [3.03, 10.3, 3.14], [10.54, 11.04, 4.14], [6.28, 4.83, 5.4], [7.23, 5.65, 8.83], [6.71, 1.97, 3.58], [1.13, 2.32, 1.59], [8.86, 2.51, 6.95], [5.86, 8.55, 10.8], [2.01, 2.21, 7.35]], "N": [[4.19, 1.15, 6.88], [2.18, 8.61, 1.48], [3.2, 6.53, 7.7], [1.18, 9.42, 4.51], [9.21, 0.02, 6.42], [5.2, 9.35, 5.3], [6.96, 9.42, 1.89], [5.14, 5.39, 7.49], [4.87, 6.79, 4.74], [9.31, 9.21, 3.15], [9.45, 5.81, 1.49], [6.38, 2.44, 6.02], [5.52, 10.92, 3.4], [2.27, 3.71, 3.7], [9.83, 5.32, 9.99], [10.41, 1.02, 8.37], [0.09, 3.11, 5.08]], "O": [[7.33, 9.62, 7.11], [9.51, 5.91, 4.1], [3.14, 3.56, 0.52], [7.24, 10.78, 5.04], [7.91, 3.29, 8.96], [3.62, 5.57, 2.98], [5.33, 7.74, 8.41], [6.55, 6.17, 10.92], [1.53, 0.91, 3.22], [11.03, 8.38, 0.65], [8.26, 4.76, 6.58], [5.14, 10.4, 9.49], [4.76, 3.62, 3.63], [1.28, 4.45, 10.39], [10.33, 0.87, 1.84], [10.65, 2.59, 10.28], [11.02, 3.91, 7.98], [7.47, 4.46, 3.02], [7.02, 1.56, 10.31], [0.8, 6.94, 7.96], [2.1, 8.46, 6.66], [3.96, 7.86, 2.78], [5.95, 2.21, 1.26], [8.91, 7.37, 7.39], [1.4, 9.55, 10.33], [0.9, 7.07, 5.14], [8.08, 1.23, 1.37], [9.67, 9.7, 8.35], [2.98, 4.18, 6.7], [9.59, 0.54, 10.67], [2.12, 0.57, 0.18], [9.0, 2.2, 4.45], [5.77, 3.57, 9.98], [7.95, 8.26, 9.52], [4.85, 10.42, 1.14], [2.4, 0.13, 8.93], [10.07, 3.66, 2.91], [4.0, 7.1, 0.54], [2.83, 2.96, 9.34]], "Si": [[8.33, 8.73, 8.03], [10.95, 4.07, 9.57], [9.0, 4.98, 2.88]]}}, "density": {"method": "The volume that VASP's r²SCAN+rVV10 gave after the learned potential's quench.", "known_error": "It was 4% from the measured density (root mean square) in 45 oxide glasses and dense films.", "g_per_cm3": 4.03}, "thermal_conductivity": {"method": "Calculated by the harmonic theory of Allen and Feldman, in r²SCAN+rVV10 without spin, by our plane-wave PAW DFT code. That relaxed the cell's atoms again at its volume, to 0.003 eV/Å, and found its force constants by perturbation theory, at 500 eV and Γ. They were interpolated to 4×4×4 wavevectors, with the long-ranged forces of the Born charges. A mode's diffusivity sums its couplings to the others by the heat flux, and we gave that sum's delta function a Gaussian's standard deviation of 1.4 meV, which is four spacings of the lower half of the modes. The modes have Bose–Einstein statistics, and the structure is frozen at every temperature. Anharmonicity, the long free paths of sound waves, any electrons' heat and a film's interfaces are left out.", "known_error": "It usually reads low, and it failed its check on films. For about 55 bulk oxide glasses at room temperature, it gave a median 0.8 of the measured value, and 0.65 to 1.1 for eight in ten. About a quarter of those were measured as diffusivities, which we multiplied by our own heat capacities. For 19 oxide and nitride films the median was 0.8 too, but that range was 0.5 to 1.6, and it predicted the changes between one laboratory's films no better than assuming none. In–Zn and In–Ga–Zn oxides read 0.45 to 0.75, and no oxide of Hf or Zr could be checked. Other temperatures are nearly unchecked, and the cold values can be much lower still, as Si₃N₄'s was at 100 K.", "at_300_k_w_per_m_k": 0.497, "along_x_y_and_z_at_300_k_w_per_m_k": [0.501, 0.494, 0.495], "by_temperature_w_per_m_k": {"100 K": 0.303, "150 K": 0.384, "200 K": 0.435, "250 K": 0.471, "300 K": 0.497, "400 K": 0.532, "500 K": 0.556, "600 K": 0.573}}, "dielectric_response": {"method": "Perturbation theory in r²SCAN+rVV10 by our DFT code, on a shifted 2×2×2 mesh, with the ions' part from the harmonic modes at Γ. One soft mode can dominate that part in a cell.", "known_error": "These weren't themselves checked against measurements. In 356 oxide cells both constants were a median 2% above those of a method in VASP, whose static constant erred by about 25% against measured oxides. That one was 1.6 to 1.8 times too high for five of nine films with much La or Zr, and only 0.4 to 0.6 of the four highest measured constants, those of Nb₂O₅, SrTa₂O₆, LaLuO₃ and a bismuth borate.", "electronic_dielectric_constant": 3.47, "static_dielectric_constant": 11.6, "mean_born_charges_e": {"B": 2.08, "La": 3.98, "N": -2.35, "O": -2.04, "Si": 3.27}}, "notes_on_the_results": {"caution": ["In this cell, as last relaxed in r²SCAN+rVV10 by our DFT code, boron has only two neighbours within 2 Å at 5 of 24 sites. The learned potential's fast quench often leaves such atoms, which a real glass needn't have. In r²SCAN+rVV10, cells with them typically have a harmonic mode at 1,800 to 2,100 cm⁻¹, which cells without them lack."]}, "run_times": ["r²SCAN+rVV10 relaxation, perturbation theory with a field and Allen–Feldman sums in our DFT code (98 atoms): 661 s on 16 vCPUs (Intel Xeon)."]}